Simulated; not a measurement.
{"formula": "Cs2VSeS2", "space_group": "C2/m", "property": "relaxed structure and formation energy", "method": {"name": "r²SCAN+rVV10", "program": "dft"}, "notes": ["A learned potential took the relaxation's first steps, and DFT finished it. No distortion of lower symmetry was looked for, except any that an order of spins or orbitals brings, so the crystal may be unstable against one.", "The hull is built from a list of measured and predicted phases of these elements, in the same method. Most of those were relaxed by a learned potential and then loosely by DFT, which in a few left the potential's cell as it was.", "In our tests the cohesive energies of 22 transition metals missed by 0.4 eV per atom on average, and a compound carries its elements' errors in proportion.", "A label such as Cs1 counts that element's sites, in the structure's order.", "The formation energy is relative to bcc Cs, bcc V, trigonal Se and orthorhombic S₈.", "Our list of phases has no other structure of this formula, so none was compared."], "caution": "Some of these results are doubtful; see the notes after them.", "structure": {"cell": {"a": 13.793, "b": 7.255, "c": 10.01, "beta": 125.62}, "sites": [["Cs", "4i", 0.0754, 0, 0.354], ["Cs", "4i", 0.2814, 0, 0.1734], ["V", "4i", 0.3982, 0, 0.8416], ["Se", "4i", 0.3972, 0, 0.6132], ["S", "4g", 0, 0.2575, 0], ["S", "4i", 0.2209, 0, 0.7798]], "relaxed_in": "r²SCAN+rVV10", "before_relaxation": {"source": "a calculated one from the Open Quantum Materials Database", "space_group": "C2/m", "cell": {"a": 14.186, "b": 7.357, "c": 10.276, "beta": 126.51}, "sites": [["Cs", "4i", 0.0752, 0, 0.3516], ["Cs", "4i", 0.2891, 0, 0.1794], ["V", "4i", 0.3976, 0, 0.8439], ["Se", "4i", 0.3933, 0, 0.6173], ["S", "4g", 0, 0.2597, 0], ["S", "4i", 0.2229, 0, 0.7825]]}}, "values": {"formation_energy_eV_per_atom": -1.393, "energy_above_hull_meV_per_atom": 6, "cohesive_energy_eV_per_atom": 3.95, "band_gap_eV": 0.9, "gap_is_direct": false, "least_direct_gap_eV": 1.0, "density_g_per_cm3": 3.75, "volume_Å3_per_atom": 33.93, "magnetic_order": "none", "dimensions_of_bonding": 3, "is_polar": false, "nearest_neighbours_Å": {"V–S": 2.14, "V–Se": 2.28, "Cs–S": 3.48}, "neighbours": {"Cs1": "4 S (1 at 3.48, 1 at 3.50 and 2 at 3.58 Å) and 3 Se (1 at 3.61 and 2 at 3.64 Å)", "Cs2": "5 S (1 at 3.52, 2 at 3.66 and 2 at 3.70 Å) and 2 Se at 3.63 and 3.71 Å", "V": "3 S (1 at 2.14 and 2 at 2.23 Å), 1 Se at 2.28 Å and 1 V at 2.75 Å [VS₃Se tetrahedron, angles 104 to 112°]", "Se": "1 V at 2.28 Å and 5 Cs at 3.61 to 3.71 Å", "S1": "2 V at 2.23 Å (76° apart) and 4 Cs (2 at 3.58 and 2 at 3.70 Å)", "S2": "1 V at 2.14 Å and 5 Cs at 3.48 to 3.66 Å"}, "lowest_mixture_of_other_formulas": [{"formula": "Cs3VS4", "space_group": "Pnma", "share_of_atoms": 0.556, "formation_energy_eV_per_atom": -1.453, "structure_is_from": "the Materials Project"}, {"formula": "Cs3VSe4", "space_group": "Pnma", "share_of_atoms": 0.333, "formation_energy_eV_per_atom": -1.328, "structure_is_from": "Alexandria"}, {"formula": "VS", "space_group": "P6_3/mmc", "share_of_atoms": 0.111, "formation_energy_eV_per_atom": -1.338, "structure_is_from": "the Materials Project"}], "energy_above_that_mixture_meV_per_atom": 6}, "notes_on_the_results": {"notes": ["Through its 1 Se and 3 S, V shares an edge with 1 V. That count leaves out Cs.", "The relaxed crystal is itself among the listed phases, one from OQMD.", "No lower state came from starting with parallel or opposed spins. The first, coarse run had moments, which died in the relaxation.", "The band gap is indirect, from the zone-boundary point k = (0.5, 0.5, −0.5) to Γ. The least direct gap lies at a point near k = (0.01, 0.43, 0). Here k is in the reciprocal axes of the conventional cell.", "At its size, the gap in r²SCAN+rVV10 is typically 20 to 40% too narrow, by our tests, and can be under half the real one."], "on_the_method": {"known_error": "On compounds with a large volume per atom in our tests, it missed measured formation enthalpies by 0.06 eV per atom and volumes by 1.7% on average. Its competing phases and elements may have used any of our builds. Put on one zero, their energies agreed within 0.13 meV per atom in nine of ten, but about one magnetic run in fifty ended in another state."}}, "run_times": {"relaxation_and_ground_state": ["The learned potential PET-OMat, first guess at the structure, which DFT may not use (12 atoms): 12 s on 4 vCPUs (AMD EPYC).", "r²SCAN+rVV10 single point, 2 runs (12 atoms): 9 s (36 k-points, light settings) and 23 s (3×3×3 k-mesh, spin-polarised) on 4 vCPUs (Intel Xeon).", "r²SCAN+rVV10 single point, 4 runs (12 atoms): from 5 s (100 k-points) to 14 s (128 k-points) on 16 vCPUs, summing to 37 s.", "r²SCAN+rVV10 relaxation, 2 runs (12 atoms, 45 k-points, spin-polarised, 7 steps): 24 to 31 s each on 16 vCPUs (Intel Xeon).", "r²SCAN+rVV10 single point with band energies, 2 runs (12 atoms, 60 k-points): 8 s (bands at 57 k-points) and 10 s (bands at 107 k-points) on 16 vCPUs (AMD EPYC).", "Together these used 32 vCPU-minutes."]}}